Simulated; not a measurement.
{"material": "amorphous Ga₂Si₂O₇ on monolayer WSe₂", "family": "amorphous insulators on monolayer channels", "design": {"channel": "WSe2", "host": "Ga", "guest": "Si", "share": 0.5, "nitrogen": 0}, "what": "one cell of amorphous Ga₂Si₂O₇", "formula": "Ga22O77Si22", "method": "Quenched from the melt with the learned potential PET-MAD, which also gave the vibrations, and relaxed with its cell in r²SCAN (our DFT code). The gap with vibrations is from one snapshot, so its difference from the gap at rest is noisy. A gap is at Γ. It passes over one filled level for every 20 anions, and up to as many empty ones that are spread over fewer than ten atoms. The optical permittivity is from r²SCAN in VASP.", "check_against_measurements": {"summary": "This method failed its check, against 20 barriers for holes by photoemission on MoS₂ and WS₂ of one or more layers. A change of insulator was 1.31 eV off (root mean square), where 0.5 was allowed and predicting no change gives 1.28. The values were 1.0 eV off, and the worst, one each of TiO₂ and ZnO, 2.5 eV. Three changes of channel on silica were 0.95 eV off, against 0.57. Six conduction edges by internal photoemission were from 0.4 eV too low to 1.4 eV too high. These figures are from before hydrogen was tethered to the anions in the melt. The channel's gap, which the barrier for electrons subtracts, is unchecked, as are the density, the permittivity and the bonds.", "properties": {}}, "caveats": ["By our own rule, a cell is partly crystallised if its cations' strongest Bragg peak is over half a perfect crystal's. Glassy ones have 0.15 to 0.4 of it, and some lie between.", "The hybrid's gaps of these glasses can miss those of real films by about 2 eV either way. Silica's is 9.9 eV against a measured 8.9 (Afanas'ev and Stesmans, 2000)."], "quench_ps": 14.1, "partly_crystallised": false, "density_g_cm3": 3.169, "optical_permittivity_zz": 2.48, "gap_ev": {"r2scan": 3.389, "hse06": 4.578, "dielectric_dependent_pbe0": 6.915, "dielectric_dependent_pbe0_with_vibrations": 6.556}, "cations": {"Ga": {"anions_around": 4.0, "median_bond_angstrom": 1.858}, "Si": {"anions_around": 4.0, "median_bond_angstrom": 1.616}}, "largest_force_left_ev_angstrom": 0.049, "structure_from_learned_potential": {"lattice_angstrom": [[12.178, 0.0, 0.0], [0.0, 12.178, 0.0], [0.0, 0.0, 12.178]], "sites_fractional": [["O", 0.9083, 0.4119, 0.7627], ["Ga", 0.6754, 0.5853, 0.876], ["O", 0.5489, 0.6851, 0.8594], ["O", 0.9736, 0.0837, 0.0535], ["Ga", 0.9889, 0.9498, 0.0064], ["O", 0.4499, 0.6922, 0.5701], ["Ga", 0.0876, 0.101, 0.7188], ["O", 0.7435, 0.0688, 0.9246], ["O", 0.8916, 0.7664, 0.5114], ["Ga", 0.4912, 0.8129, 0.3371], ["O", 0.6088, 0.4591, 0.9182], ["O", 0.3292, 0.5605, 0.9396], ["O", 0.4297, 0.9685, 0.1611], ["O", 0.2601, 0.642, 0.6487], ["O", 0.8067, 0.6016, 0.4067], ["O", 0.2275, 0.1395, 0.0411], ["O", 0.3814, 0.5308, 0.2443], ["O", 0.2742, 0.1185, 0.3541], ["Si", 0.2048, 0.0448, 0.9527], ["Si", 0.9146, 0.9296, 0.7363], ["O", 0.128, 0.0853, 0.8573], ["O", 0.8233, 0.7949, 0.3058], ["O", 0.0036, 0.6775, 0.3565], ["O", 0.6622, 0.2554, 0.2739], ["O", 0.3783, 0.0619, 0.5607], ["Ga", 0.7966, 0.1919, 0.2563], ["Si", 0.5519, 0.3506, 0.8702], ["O", 0.064, 0.2763, 0.0849], ["Ga", 0.394, 0.055, 0.4035], ["Ga", 0.7512, 0.9198, 0.2935], ["O", 0.0124, 0.3531, 0.5345], ["Si", 0.9036, 0.2815, 0.7978], ["O", 0.3879, 0.4789, 0.5869], ["Ga", 0.8143, 0.808, 0.9195], ["Si", 0.2197, 0.2354, 0.3248], ["O", 0.92, 0.9172, 0.8719], ["O", 0.78, 0.6696, 0.944], ["Si", 0.3478, 0.6058, 0.5584], ["O", 0.2087, 0.7971, 0.7955], ["Si", 0.1993, 0.7613, 0.6708], ["O", 0.5101, 0.0921, 0.322], ["O", 0.4322, 0.418, 0.0689], ["O", 0.4639, 0.8997, 0.7247], ["Si", 0.9474, 0.723, 0.6231], ["O", 0.9246, 0.5956, 0.6485], ["Si", 0.8811, 0.7125, 0.3904], ["O", 0.1041, 0.6988, 0.9833], ["Ga", 0.7799, 0.2979, 0.4849], ["O", 0.6814, 0.2139, 0.5463], ["Ga", 0.5774, 0.8003, 0.7637], ["Si", 0.7318, 0.5204, 0.4751], ["O", 0.1912, 0.168, 0.6286], ["O", 0.5957, 0.743, 0.4153], ["O", 0.6278, 0.5725, 0.5351], ["O", 0.8886, 0.8004, 0.7152], ["Si", 0.4794, 0.5085, 0.1562], ["Ga", 0.4566, 0.0309, 0.8099], ["O", 0.0895, 0.2215, 0.3311], ["O", 0.3799, 0.2751, 0.6041], ["O", 0.4968, 0.3453, 0.3891], ["O", 0.0451, 0.4635, 0.3221], ["O", 0.1432, 0.9299, 0.0024], ["O", 0.1852, 0.6239, 0.2575], ["Ga", 0.2075, 0.7917, 0.9416], ["Si", 0.1949, 0.2634, 0.0827], ["O", 0.5702, 0.3248, 0.7417], ["O", 0.2541, 0.3312, 0.4138], ["O", 0.2553, 0.8526, 0.5934], ["Si", 0.8424, 0.5002, 0.69], ["O", 0.8078, 0.006, 0.7162], ["O", 0.5249, 0.9992, 0.9418], ["Ga", 0.4132, 0.9289, 0.0215], ["Si", 0.7131, 0.0133, 0.8098], ["Ga", 0.3494, 0.3867, 0.7112], ["O", 0.3579, 0.7892, 0.9897], ["O", 0.9057, 0.8279, 0.0536], ["O", 0.8096, 0.049, 0.2964], ["O", 0.7363, 0.5506, 0.7449], ["O", 0.3075, 0.5997, 0.4333], ["O", 0.5822, 0.4551, 0.2208], ["O", 0.601, 0.9039, 0.2618], ["Ga", 0.9895, 0.7013, 0.0694], ["Si", 0.3108, 0.6282, 0.3012], ["O", 0.8516, 0.2429, 0.1291], ["Ga", 0.3823, 0.3651, 0.4737], ["Si", 0.3448, 0.4331, 0.9706], ["O", 0.6365, 0.7691, 0.6323], ["O", 0.8709, 0.2719, 0.3735], ["O", 0.4305, 0.9088, 0.4397], ["Si", 0.5813, 0.6974, 0.5371], ["O", 0.6904, 0.8786, 0.8397], ["O", 0.076, 0.7434, 0.6268], ["O", 0.799, 0.4444, 0.5686], ["O", 0.6082, 0.0765, 0.7511], ["O", 0.411, 0.3821, 0.8561], ["O", 0.6971, 0.4161, 0.4006], ["O", 0.2042, 0.3893, 0.7234], ["O", 0.5621, 0.2444, 0.9467], ["Ga", 0.0136, 0.3344, 0.3865], ["Ga", 0.1073, 0.322, 0.6375], ["Ga", 0.6203, 0.1177, 0.9949], ["Si", 0.057, 0.5836, 0.2759], ["O", 0.2413, 0.3557, 0.9955], ["O", 0.925, 0.2598, 0.9253], ["O", 0.5132, 0.6192, 0.0908], ["O", 0.9843, 0.5942, 0.1639], ["O", 0.625, 0.0791, 0.1358], ["O", 0.0089, 0.2316, 0.7263], ["O", 0.3741, 0.7429, 0.2798], ["Ga", 0.6593, 0.217, 0.6907], ["Ga", 0.3914, 0.9029, 0.587], ["O", 0.253, 0.2775, 0.2006], ["O", 0.3211, 0.9916, 0.9167], ["Ga", 0.4386, 0.6602, 0.9685], ["Si", 0.5397, 0.0214, 0.2163], ["Si", 0.6027, 0.3624, 0.3141], ["Si", 0.3253, 0.157, 0.6379], ["O", 0.3652, 0.1351, 0.7608], ["Si", 0.951, 0.2143, 0.0489], ["O", 0.0183, 0.9787, 0.6753], ["O", 0.7902, 0.2323, 0.7586]]}, "structure_after_r2scan": {"lattice_angstrom": [[11.918, -0.174, -0.17], [-0.174, 12.099, 0.146], [-0.17, 0.146, 12.302]], "sites_fractional": [["O", 0.9178, 0.4131, 0.7629], ["Ga", 0.6838, 0.58, 0.8822], ["O", 0.5574, 0.6817, 0.8658], ["O", 0.9781, 0.0784, 0.0568], ["Ga", 0.99, 0.9434, 0.0135], ["O", 0.4495, 0.6962, 0.563], ["Ga", 0.0923, 0.103, 0.7285], ["O", 0.7522, 0.0632, 0.9304], ["O", 0.8836, 0.7641, 0.5064], ["Ga", 0.496, 0.8163, 0.3449], ["O", 0.6171, 0.4494, 0.9188], ["O", 0.3292, 0.5539, 0.9325], ["O", 0.4254, 0.9716, 0.1552], ["O", 0.2543, 0.6445, 0.635], ["O", 0.7996, 0.5959, 0.4045], ["O", 0.2317, 0.1319, 0.0553], ["O", 0.3649, 0.5352, 0.2293], ["O", 0.27, 0.1184, 0.3621], ["Si", 0.2083, 0.046, 0.9592], ["Si", 0.919, 0.9281, 0.7409], ["O", 0.1333, 0.1018, 0.867], ["O", 0.8159, 0.7962, 0.3024], ["O", 0.9964, 0.6801, 0.3507], ["O", 0.6499, 0.2673, 0.256], ["O", 0.3849, 0.0677, 0.5584], ["Ga", 0.7831, 0.1992, 0.2522], ["Si", 0.5555, 0.3437, 0.8646], ["O", 0.0683, 0.2721, 0.0966], ["Ga", 0.3974, 0.0588, 0.4022], ["Ga", 0.7527, 0.9252, 0.2976], ["O", 0.9919, 0.3284, 0.521], ["Si", 0.9092, 0.2831, 0.8046], ["O", 0.3861, 0.4826, 0.5841], ["Ga", 0.8075, 0.8159, 0.9284], ["Si", 0.2178, 0.235, 0.327], ["O", 0.9271, 0.9101, 0.8742], ["O", 0.8005, 0.666, 0.9523], ["Si", 0.3438, 0.6082, 0.5498], ["O", 0.2151, 0.7838, 0.7942], ["Si", 0.2005, 0.7635, 0.6673], ["O", 0.5098, 0.0949, 0.3153], ["O", 0.438, 0.4185, 0.0688], ["O", 0.4673, 0.8984, 0.7268], ["Si", 0.9442, 0.7293, 0.6198], ["O", 0.9309, 0.6003, 0.6515], ["Si", 0.8732, 0.7107, 0.3871], ["O", 0.0697, 0.705, 0.9672], ["Ga", 0.83, 0.2955, 0.5028], ["O", 0.7202, 0.2114, 0.556], ["Ga", 0.5781, 0.7976, 0.7657], ["Si", 0.726, 0.5139, 0.4788], ["O", 0.1887, 0.1679, 0.6266], ["O", 0.6068, 0.7535, 0.4249], ["O", 0.6259, 0.5714, 0.5386], ["O", 0.8842, 0.8036, 0.7082], ["Si", 0.4747, 0.5132, 0.1576], ["Ga", 0.4595, 0.0289, 0.8124], ["O", 0.084, 0.2186, 0.3235], ["O", 0.3806, 0.2788, 0.605], ["O", 0.4844, 0.3307, 0.3859], ["O", 0.052, 0.4718, 0.3236], ["O", 0.1449, 0.9256, 0.9995], ["O", 0.1777, 0.6405, 0.2495], ["Ga", 0.1933, 0.7834, 0.9372], ["Si", 0.201, 0.2574, 0.0894], ["O", 0.572, 0.3247, 0.7365], ["O", 0.2438, 0.3303, 0.4188], ["O", 0.2586, 0.8618, 0.5975], ["Si", 0.8469, 0.504, 0.6944], ["O", 0.8163, 0.0125, 0.7231], ["O", 0.5314, 0.9889, 0.9427], ["Ga", 0.4128, 0.9223, 0.0204], ["Si", 0.7197, 0.0174, 0.8126], ["Ga", 0.3468, 0.3879, 0.7071], ["O", 0.3503, 0.7829, 0.9887], ["O", 0.8918, 0.8305, 0.0612], ["O", 0.8028, 0.0593, 0.309], ["O", 0.7438, 0.5531, 0.753], ["O", 0.3055, 0.5957, 0.4243], ["O", 0.5723, 0.4694, 0.2385], ["O", 0.5987, 0.9065, 0.2628], ["Ga", 0.9492, 0.6828, 0.0478], ["Si", 0.3062, 0.6324, 0.2938], ["O", 0.8467, 0.2338, 0.1224], ["Ga", 0.3792, 0.3691, 0.4737], ["Si", 0.3496, 0.4269, 0.9674], ["O", 0.6413, 0.764, 0.6415], ["O", 0.8616, 0.287, 0.3587], ["O", 0.4346, 0.9124, 0.4418], ["Si", 0.586, 0.6981, 0.5417], ["O", 0.6933, 0.8791, 0.8411], ["O", 0.0743, 0.7571, 0.6197], ["O", 0.801, 0.4474, 0.5761], ["O", 0.6121, 0.0785, 0.7527], ["O", 0.4123, 0.3788, 0.8525], ["O", 0.686, 0.4087, 0.4123], ["O", 0.1975, 0.3924, 0.7054], ["O", 0.5595, 0.2327, 0.9378], ["Ga", 0.0102, 0.3355, 0.364], ["Ga", 0.0985, 0.3137, 0.6271], ["Ga", 0.6276, 0.1126, 0.995], ["Si", 0.0492, 0.592, 0.2691], ["O", 0.246, 0.3446, 0.9945], ["O", 0.9421, 0.2612, 0.929], ["O", 0.5151, 0.6231, 0.0901], ["O", 0.9699, 0.5919, 0.1599], ["O", 0.6307, 0.0797, 0.1369], ["O", 0.0031, 0.2286, 0.7241], ["O", 0.3799, 0.7451, 0.2801], ["Ga", 0.667, 0.2217, 0.6888], ["Ga", 0.3989, 0.9082, 0.5869], ["O", 0.2609, 0.2784, 0.2067], ["O", 0.3239, 0.9965, 0.9183], ["Ga", 0.4372, 0.6596, 0.9667], ["Si", 0.538, 0.0232, 0.2135], ["Si", 0.5958, 0.3629, 0.3189], ["Si", 0.3269, 0.1567, 0.6344], ["O", 0.3658, 0.13, 0.7567], ["Si", 0.9537, 0.2088, 0.0529], ["O", 0.0287, 0.9764, 0.6854], ["O", 0.7855, 0.237, 0.7824]]}, "run_times": ["r²SCAN and HSE06 on the channel in our DFT code, 2 runs (3 to 12 atoms): 24 to 45 s each on 16 vCPUs (AMD EPYC, Intel Xeon).", "melt, quench and vibrations of the glass with PET-MAD, 6 runs (121 atoms): 2,472 to 2,570 s each on 4 vCPUs (AMD EPYC).", "r²SCAN relaxation of the glass in our DFT code, 6 runs (121 atoms): 271 to 536 s each on 16 vCPUs (AMD EPYC, Intel Xeon).", "levels of the glass in our DFT code, once with HSE06 and twice with dielectric-dependent PBE0, 6 runs (121 atoms): 306 to 722 s each on 16 vCPUs (AMD EPYC).", "melt and quench of the film with PET-MAD, 16 runs (155 atoms): 1,133 to 2,859 s each on 4 vCPUs (AMD EPYC, Intel Xeon).", "relaxation of the sheet on the film with PET-MAD and D3, 16 runs (191 atoms): 289 to 915 s each on 4 vCPUs (AMD EPYC, Intel Xeon).", "r²SCAN+rVV10 relaxation of the stack in our DFT code, 16 runs (191 atoms): 80 to 355 s each on 16 vCPUs (AMD EPYC, Intel Xeon)."]}